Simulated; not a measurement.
{"formula": "LiSr3As2H", "space_group": "Pnma", "property": "electronic permittivity and Born charges", "method": {"name": "HSE06 perturbation theory, with the ions held, on the structure from r²SCAN", "program": "dft", "known_error": "In our tests of HSE06 on 19 crystals without moments, the electronic permittivity was typically 2% from the measured one, and at worst 35% too low."}, "notes": ["The indices and the reflectance, at normal incidence, hold well below the gap and above the vibrations, and the polarisability is by Clausius and Mossotti's relation. A single permittivity is a mean over directions, and the single index and the reflectance follow from the mean electronic permittivity. The principal indices are listed lowest first, and the birefringence is their spread.", "Tensors have x along a and y in the plane of a and b, and a Born tensor is that of the atom at its site's listed position, with a row for each direction of the field. An element's sites are numbered in the structure's order.", "The structure's stability wasn't tested in HSE06.", "The remaining notes are on the crystal's structure and ground state.", "The gap in r²SCAN is typically 20 to 30% too narrow, by our tests."], "caution": "Some of these results are doubtful; see the notes after them.", "structure": {"cell": {"a": 12.055, "b": 4.473, "c": 12.619}, "sites": [["Li", "4c", 0.1349, 0.25, 0.1431], ["Sr", "4c", 0.0624, 0.25, 0.3787], ["Sr", "4c", 0.2055, 0.25, 0.702], ["Sr", "4c", 0.3687, 0.25, 0.4399], ["As", "4c", 0.3127, 0.25, 0.0153], ["As", "4c", 0.4751, 0.25, 0.6759], ["H", "4c", 0.2385, 0.25, 0.2763]], "relaxed_in": "r²SCAN", "starting_structure": "a calculated one from the Materials Project"}, "values": {"electronic_permittivity": 6.77, "refractive_index": 2.6, "principal_refractive_indices": [2.582, 2.608, 2.616], "birefringence": 0.034, "reflectance_below_the_gap": 0.198, "electronic_polarisability_Å3_per_formula_unit": 26.7, "electronic_permittivity_tensor": [[6.67, 0, 0], [0, 6.84, 0], [0, 0, 6.8]], "born_charges_e": [{"site": "Li", "mean": 0.81, "tensor": [[0.89, 0, -0.12], [0, 0.87, 0], [-0.1, 0, 0.66]]}, {"site": "Sr1", "mean": 2.2, "tensor": [[1.96, 0, 0.25], [0, 2.3, 0], [0.14, 0, 2.33]]}, {"site": "Sr2", "mean": 2.19, "tensor": [[2.24, 0, -0.07], [0, 2.0, 0], [-0.14, 0, 2.34]]}, {"site": "Sr3", "mean": 2.21, "tensor": [[2.31, 0, -0.26], [0, 2.31, 0], [-0.2, 0, 2.01]]}, {"site": "As1", "mean": -3.11, "tensor": [[-3.16, 0, 0.09], [0, -3.34, 0], [0.05, 0, -2.85]]}, {"site": "As2", "mean": -3.02, "tensor": [[-3.05, 0, -0.09], [0, -2.99, 0], [-0.12, 0, -3.04]]}, {"site": "H", "mean": -1.27, "tensor": [[-1.2, 0, -0.08], [0, -1.16, 0], [-0.1, 0, -1.45]]}]}, "ground_state": {"method": "r²SCAN", "program": "dft", "energy_above_hull_meV_per_atom": 0, "magnetic_order": "none"}, "notes_on_the_results": {"notes": ["Those differ slightly, which adds to the error of any difference between the runs, and can by itself fail a check.", "The field's first k-mesh was too coarse, so HSE06's response is from a finer one."]}, "run_times": {"this_property": ["HSE06 single point (28 atoms, 6 k-points): 32 s on 16 vCPUs (Intel Xeon).", "HSE06 DFPT permittivity and Born charges with their ground state (28 atoms, 6 k-points): 24 min on 32 vCPUs (Intel Xeon).", "r²SCAN DFPT permittivity and Born charges with their ground state (28 atoms, 6 k-points): 3.4 min on 16 vCPUs (Intel Xeon).", "r²SCAN DFPT permittivity and Born charges with their ground state (28 atoms, 24 k-points, further k-points of its own for the field's response): 3.6 min on 16 vCPUs (Intel Xeon).", "HSE06 DFPT permittivity and Born charges with their ground state (28 atoms, 32 k-points, further k-points of its own for the field's response): 13 min on 32 vCPUs (Intel Xeon).", "Together these used 22 vCPU-hours."]}}